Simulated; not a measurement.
{"formula": "BaCu2Al2", "space_group": "I4/mmm", "property": "electric field gradients and quadrupole couplings", "method": {"name": "r²SCAN", "program": "dft", "known_error": "In our tests on 74 crystals, 83 quadrupole couplings of various elements lay typically 10% from the measured ones, and within 25% four times in five, though small ones can be far off."}, "notes": ["The gradients are for atoms at rest. Vzz is the tensor's principal value of largest size. A coupling is the size of eQVzz/h, for the isotope's tabulated quadrupole moment Q (Stone, IAEA, INDC(NDS)-0833, 2021)."], "caution": "Some of these results are doubtful; see the notes after them.", "values": {"sites": {"Ba": {"Vzz_1e21_V_per_m2": -4.07, "asymmetry": 0.0, "isotope": "137Ba", "quadrupole_coupling_size_MHz": 23.2, "highest_NQR_line_MHz": 11.6}, "Cu": {"Vzz_1e21_V_per_m2": 1.37, "asymmetry": 0.0, "Vzz_axis": "along c", "isotope": "63Cu", "quadrupole_coupling_size_MHz": 7.31, "highest_NQR_line_MHz": 3.65}, "Al": {"Vzz_1e21_V_per_m2": -0.33, "asymmetry": 0.0, "isotope": "27Al", "quadrupole_coupling_size_MHz": 1.19, "highest_NQR_line_MHz": 0.356}}}, "structure": {"cell": {"a": 4.244, "c": 11.997}, "sites": [["Ba", "2a", 0, 0, 0], ["Cu", "4e", 0, 0, 0.3564], ["Al", "4d", 0, 0.5, 0.25]], "relaxed_in": "r²SCAN", "starting_structure": "a calculated one from the Alexandria database"}, "ground_state": {"method": "r²SCAN", "program": "dft", "energy_above_hull_meV_per_atom": 111, "magnetic_order": "none"}, "notes_on_the_results": {"notes": ["By Löwdin's projections, Cu's d orbitals hold 9.74 electrons, and dxy + dx²−y² − (dxz + dyz)/2 − dz² is −0.04, with z along the axis of Vzz. These counts move charge from anions to cations, so they compare only between sites with like neighbours, and to about 0.03 electron. A positive imbalance makes Vzz more positive, but uneven p orbitals, which aren't counted, often outweigh it.", "At Ba and Al, a coarser mesh of k-points may change the gradient by up to a quarter, or by 0.04 × 10²¹ V/m² where it is small."]}, "run_times": {"this_property": ["r²SCAN single point with electric field gradients, 2 runs (5 atoms): 11 s (1,728 k-points) and 21 s (4,000 k-points) on 4 vCPUs (AMD EPYC).", "r²SCAN single point (5 atoms, 864 k-points): 10 s on 4 vCPUs (AMD EPYC).", "Together these used 2.8 vCPU-minutes."]}}